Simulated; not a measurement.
{"formula": "V2O5", "space_group": "Pmmn", "property": "a calculation that gave no result", "of": {"calculation": "a search for hops in a learned potential", "settings": {"ion": "O", "by": "interstitial"}}, "method": {"name": "a search for hops in a learned potential, for the crystal as relaxed in r²SCAN+rVV10", "program": "UPET 0.3.1, and the DFT code"}, "notes": ["The remaining notes are on the crystal's structure and ground state.", "A real form can lie above another if it is made at high pressure or temperature. DFT can also misrank two forms, as r²SCAN puts rutile above anatase, and hcp Co above bcc.", "In our tests on thirteen oxides of pentavalent V, the gap in r²SCAN was from 13% narrower than the measured one to 30% wider, and more often wider."], "caution": "The crystal's structure or ground state is in some doubt; see the notes after the results.", "structure": {"origin_choice": 2, "cell": {"a": 3.535, "b": 11.564, "c": 4.222}, "sites": [["V", "4e", 0.25, 0.1018, 0.1118], ["O", "2a", 0.25, 0.25, 1.0064], ["O", "4e", 0.25, 0.1032, 0.4852], ["O", "4e", 0.25, 0.5687, 0.9962]], "relaxed_in": "r²SCAN+rVV10", "starting_structure": "a measured one from the Crystallography Open Database"}, "ground_state": {"method": "r²SCAN+rVV10", "program": "dft", "energy_above_hull_meV_per_atom": 13, "magnetic_order": "none"}, "notes_on_the_results": {"notes": ["No barrier is given for interstitial O, since the search in the learned potential failed to reach the saddle of a hop that may decide the barrier, and a second search, in PET-OMat, gave no sound path either. So DFT had no sound path to calculate. The search ran in the learned potential PET-MAD, in a supercell of 56 atoms that repeats every 8.2 Å, with the crystal's lattice held. The interstitial and its saddles were then relaxed again in a cell of 224 atoms (14.3 Å), whose energies are given. The potential has no notion of charge. The interstitial can rest in several forms. Form A is a pair of O atoms 1.44 Å apart that share one O1 site. Form B, which is 0.45 eV higher, is a pair of O atoms 1.43 Å apart that share one O2 site. Form C, which is 0.64 eV higher, is at (0.25, 0.18, 0.46), with 1 V at 1.77 Å and 1 O at 1.42 Å. Energies are counted from the interstitial's lowest form. The interstitial's lowest hop is one from form B to form C, in which the interstitial only turns in place, 2 atoms moving by 0.88 and 0.76 Å, with its saddle at 0.72 eV. Of 40 candidate hops, 1 was followed to a saddle. Halfway along, and roughly relaxed by the potential in the smaller cell, one hop whose saddle wasn't reached lies at 0.23 eV (though its saddle is probably over 0.43). The search broke down there, so that is no result. Its band had its highest image at 2.45 eV when given up, which is no result either. The search was then repeated with PET-OMat as the potential. As the potential relaxes them, without DFT, the hops that it followed to a saddle cross the crystal along a at 1.18 eV, which is at best an upper limit. That figure doesn't count as a value. Halfway along, and roughly relaxed by the potential in the smaller cell, one hop whose saddle wasn't reached lies at 0.47 eV. The search broke down there, so that is no result. Its band had its highest image at 8.03 eV when given up, which is no result either. Every barrier, place, length and energy here, but the perfect crystal's, comes from structures that the learned potential relaxed and DFT didn't. Fixed settings of the search for hops, unless a run says otherwise: BFGS relaxes the defect's forms to 0.015 eV/Å or for 150 steps, whichever comes first. A band starts with 5 to 9 images between its ends, and has springs of 1 eV/Å² and the improved tangent. FIRE moves it to 0.3 eV/Å or for 25 steps, and then, with its top image climbing and looser limits for the others, to 0.04 eV/Å or for 80 steps. A band that passes a resting place is split there. A top image that hasn't settled is then moved on its own, by BFGS. A hop is given up if its ends relax to other places, if over 0.12 eV/Å is left on its top image, or if an atom jumps over 2.2 Å between images. In a larger cell BFGS relaxes each form and saddle to 0.01 eV/Å or for 110 steps, with a saddle kept from moving along its band. Any band still running 120 minutes into the search is stopped, and so is any relaxation at 180 minutes. Within one search, any second potential only recalculates the energies, with no atom moved, and its figures aren't given here.", "The remaining notes are on the crystal's structure and ground state.", "The crystal lies 13 meV per atom above another structure of this formula, one from our own calculations in space group P4/n."]}, "run_times": {"this_calculation": ["The learned potential PET-MAD, relaxations and nudged elastic bands for an interstitial's hops (57 atoms, at least 1 path, minima and saddles relaxed again with 225 atoms): 2.0 h on 16 vCPUs (AMD EPYC).", "The learned potential PET-OMat, relaxations and nudged elastic bands for an interstitial's hops (57 atoms, at least 8 paths, minima and saddles relaxed again with 225 atoms): 59 min on 16 vCPUs (Intel Xeon).", "Together these used 48 vCPU-hours."]}}